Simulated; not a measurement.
{"series": "Displacing an atom A, bonded to 6 X, in crystals AX2 of the 2H structure, with the kick's direction fixed (about 3° off the line of one of its bonds, towards that neighbour, 3° from pointing at a bonded neighbour)", "what_changes": "the crystal", "about": "These values are gathered from the members' own records, and the series may have further members that aren't given here. A pair of members is compared in the methods that have both. The methods disagree on it if two put it in opposite orders, each by more than any stated margin, and it's otherwise too close to tell if one is within that margin. Signs are counted likewise. A percentage is null where the mean size is within the margin. Agreement between methods doesn't show that they're right.", "quantities": [{"quantity": "the threshold displacement energy for any lasting damage, in eV", "methods_and_checks": ["Molecular dynamics in r²SCAN, in VASP, from rest, in cells of about 140 to 200 atoms. The damage may be among any of the crystal's elements, and not only the struck one. In crystals of this sort these thresholds haven't been checked against measurements. In oxides, the same method's least thresholds for O came out 60% and 72% under two measured ones."], "members": [{"member": "Mo in MoS2", "note": "This is the bulk crystal, in which the next layer stops an atom that would leave a monolayer.", "r²SCAN": 16.4}, {"member": "W in WS2", "note": "The site that is emptied is one of S. This is the bulk crystal, in which the next layer stops an atom that would leave a monolayer.", "r²SCAN": 26.0}, {"member": "W in WSe2", "note": "The site that is emptied is one of Se. This is the bulk crystal, in which the next layer stops an atom that would leave a monolayer.", "r²SCAN": 16.4}]}, {"quantity": "the threshold displacement energy for a vacancy and an interstitial, in eV", "methods_and_checks": ["Molecular dynamics in r²SCAN, in VASP, from rest, in cells of about 140 to 200 atoms. The damage may be among any of the crystal's elements, and not only the struck one. In crystals of this sort these thresholds haven't been checked against measurements. In oxides, the same method's least thresholds for O came out 60% and 72% under two measured ones."], "members": [{"member": "Mo in MoS2", "note": "This is the bulk crystal, in which the next layer stops an atom that would leave a monolayer.", "r²SCAN": 16.4}, {"member": "W in WS2", "note": "The site that is emptied is one of S. This is the bulk crystal, in which the next layer stops an atom that would leave a monolayer.", "r²SCAN": 26.0}, {"member": "W in WSe2", "note": "The site that is emptied is one of Se. This is the bulk crystal, in which the next layer stops an atom that would leave a monolayer.", "r²SCAN": 16.4}]}, {"quantity": "the energy stored in the relaxed damage that the weakest damaging kick leaves, in eV", "methods_and_checks": ["Single points in VASP, without spin, on the damage that r²SCAN's molecular dynamics left, relaxed in r²SCAN. The members' damage may be of different kinds. These energies haven't been checked against measurements."], "members": [{"member": "Mo in MoS2", "note": "This is the bulk crystal, in which the next layer stops an atom that would leave a monolayer.", "r²SCAN": 11.01, "PBEsol": 10.48, "RPBE": 10.7, "HSE06": 11.44}, {"member": "W in WS2", "note": "The site that is emptied is one of S. This is the bulk crystal, in which the next layer stops an atom that would leave a monolayer.", "r²SCAN": 14.67, "PBEsol": 14.09, "RPBE": 14.4, "HSE06": 15.25}, {"member": "W in WSe2", "note": "The site that is emptied is one of Se. This is the bulk crystal, in which the next layer stops an atom that would leave a monolayer.", "r²SCAN": 6.74, "PBEsol": 6.16, "RPBE": 6.55, "HSE06": 6.8}], "agreement": {"margin": 0.2, "all methods": {"on_each_member's_sign": {"agree": 3, "disagree": 0}, "on_each_pair's_order": {"agree": 3, "disagree": 0}}, "PBEsol against r²SCAN": {"on_each_member's_sign": {"agree": 3, "disagree": 0}, "on_each_pair's_order": {"agree": 3, "disagree": 0}, "mean_difference": -0.563, "mean_absolute_difference_as_percent_of_the_mean_size": 5.2, "mean_absolute_difference_in_changes_between_members_as_percent_of_their_mean_size": 0.6}, "RPBE against r²SCAN": {"on_each_member's_sign": {"agree": 3, "disagree": 0}, "on_each_pair's_order": {"agree": 3, "disagree": 0}, "mean_difference": -0.257, "mean_absolute_difference_as_percent_of_the_mean_size": 2.4, "mean_absolute_difference_in_changes_between_members_as_percent_of_their_mean_size": 1.5}, "HSE06 against r²SCAN": {"on_each_member's_sign": {"agree": 3, "disagree": 0}, "on_each_pair's_order": {"agree": 3, "disagree": 0}, "mean_difference": 0.357, "mean_absolute_difference_as_percent_of_the_mean_size": 3.3, "mean_absolute_difference_in_changes_between_members_as_percent_of_their_mean_size": 6.6}}}]}